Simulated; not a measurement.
{"formula": "FrK2Ga9", "space_group": "I-4m2", "property": "spin–orbit splittings at the band edges", "method": {"name": "r²SCAN with spin–orbit coupling", "program": "dft", "known_error": "In our tests on 11 semiconductors with no atom heavier than tellurium, r²SCAN's split-off energies were typically 5% under the measured ones (in Carrier and Wei, arXiv:cond-mat/0403409), while its gaps are usually too narrow, and its spin splittings have had only one test against measurement (Sakano et al., arXiv:1205.3005)."}, "notes": ["The bands, and so the gap, were made self-consistent with spin–orbit coupling, with no atom moved.", "Coordinates of k are in the reciprocal axes of the conventional cell.", "The remaining notes are on the crystal's structure and ground state.", "Nearly all the compounds of Fr from which the hull is built are copies of like elements' compounds, so a missing competing phase is likelier than usual."], "caution": "The crystal's structure or ground state is in some doubt; see the notes after the results.", "structure": {"cell": {"a": 6.253, "c": 15.25}, "sites": [["Fr", "2a", 0, 0, 0], ["K", "4f", 0, 0.5, 0.1284], ["Ga", "2b", 0, 0, 0.5], ["Ga", "8i", 0.2064, 0, 0.2248], ["Ga", "8i", 0.3046, 0, 0.3897]], "relaxed_in": "r²SCAN", "starting_structure": "a guess, made by putting other elements into another crystal's structure, with its cell estimated from like compounds, by learned potentials and a fit to DFT's volumes"}, "values": {"r²SCAN_gap_without_the_coupling_eV": 0.26, "r²SCAN_gap_with_the_coupling_eV": 0.25, "valence_top_at": "near k = (0.39, 0.12, 1)", "conduction_bottom_at": "near k = (0.5, 0.5, 0.01)", "valence_spin_splitting_meV": 22, "conduction_spin_splitting_meV": 1, "conduction_spin_splitting_coefficient_α_eV_Å": 0.13}, "ground_state": {"method": "r²SCAN", "program": "dft", "energy_above_hull_meV_per_atom": 13, "magnetic_order": "none"}, "notes_on_the_results": {"notes": ["Without the coupling, neither edge is a threefold level that lies clear of the other bands, so no split-off energy is given.", "Spins at the valence edge: the band's two branches lie 22 meV apart. The edge is a valley away from the k-points at which time reversal makes them meet, so it has no linear coefficient. Of such points the band comes nearest to the edge at the zone-boundary point k = (0.5, 0, 0.5), 350 meV lower, near which its branches part by 2αk, with α of 0.08 eV Å along [0 1 0], 0.05 roughly along [1 0 0], and next to nothing at right angles to both.", "Spins at the conduction edge: the band's two branches lie 1.1 meV apart. The edge lies 0.004 Å⁻¹ from the zone-boundary point k = (0.5, 0.5, 0), where time reversal makes them meet, and under 1 meV lower than the band there. Near that point they part by 2αk, with a linear coefficient α of 0.13 eV Å along [0 0 1] and next to nothing across it. The spins point towards the point or away from it, in a radial pattern, one way where k lies along [1 −1 0] and the other way where it lies across that. Their component along any one axis makes up at most 87% of their squared length, with each direction of k weighted by its splitting squared. Rashba's pattern makes up 0% of the spins' squared length, with the same weights.", "The remaining notes are on the crystal's structure and ground state.", "In r²SCAN, a gap as narrow as this crystal's is often half the real one, or less."]}, "run_times": {"this_property": ["r²SCAN+SOC single point with band energies (12 atoms, 75 k-points, with a search for the band edges over many further k-points): 6.3 min on 16 vCPUs (Intel Xeon)."]}}